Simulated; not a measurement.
{"film": "amorphous In–Sn–Zn oxide (In:Sn:Zn = 4:1:1)", "defect": "a proton", "series": "Protons in whole cells of amorphous oxides, from film to film", "method": "Plane-wave PAW DFT in our DFT code, at the one k-point (¼, ¼, ¼) and at the film's own fixed lattice. r²SCAN found the structures, with the middle of a smooth cutoff at 330 eV in the searches and then at 540 eV. HSE06, DD-PBE0 and HISS are single points at those structures, at 510 eV. DD-PBE0 has 1/ε∞ = 0.248 of exact exchange, by the film's calculated ε∞, and HISS is a double range-separated hybrid. An even number of electrons was relaxed without spin, and then tested for a lower magnetic state in r²SCAN, but not in the hybrids. \"HSE06, relaxed\" has each structure converged again in HSE06. The search alone was at the k-point (½, ½, ½). A site is named by the metals about its O in the perfect film. The proton was relaxed from three starts on every O, and from more on the lower ones, with no anneal of the film. The hydride was relaxed in holes throughout the cell, and again about the lowest. A minimum or a hop wasn't kept if its atoms that move over 0.5 Å are 20 or more, and form a chain across the cell, and so join their own images. A glass can relax for good when it's disturbed. So at low or limiting minima the defect was undone and the film relaxed, and any gain of over 0.05 eV was added back there, and at each minimum that is nearer to that film than to the first. That test can miss a gain, so a low site may still owe some of its depth to one. It can also find a gain that a form hadn't taken, which puts that form too high. At −1, H was also searched throughout the cell as a hydroxyl beside two electrons that metals trap, mostly by drawing two metals together as the O between them made way, or by making room for a lone pair on any Sn, Sb or Ge. That search was at (¼, ¼, ¼), and passed over any form whose undoing left the glass itself lower. Each such form has its own correction for images. It had no hops, so how fast it arises is unknown. The table's energies are r²SCAN single points at 540 eV on the search's structures. An O's lowest minimum may also be one that the search for hops came upon, and the low sites were searched hardest. The cell's lowest were relaxed again at 540 eV. A formation energy has the Fermi level at the same method's conduction edge, with the atoms at rest, counts O from ½O₂ and H from ½H₂, and has Kumagai and Oba's correction for a charge's images, as the mean over the cell's converged structures at that charge. The level is the Fermi level at which the lowest forms that were found at the two charges tie, wherever they lie in the cell. It's counted from that edge, so one in the gap is negative. Lengths, charges and harmonic wavenumbers are r²SCAN's. A metal counts as bonded to O and to H within 2.65 and 2.45 Å for In, 2.6 and 2.35 Å for Sn and 2.5 and 2.25 Å for Zn. A bond to O is broken or made if it passes that by 0.15 Å on both sides.", "film's_making": "The film is modelled by 6 cubic and periodic cells of 150 atoms, with no surface and no hydrogen of their own. They're fully oxidised (In at +3, Sn at +4, Zn at +2), so no cation dopes them, and they have no carriers. A learned potential cooled each from a melt, at 30 K/ps from 1,900 to 700 K, at no pressure. Its cations began mixed at random, and cells so small can't show whether they would separate. r²SCAN relaxed the cells to zero pressure, though a cube keeps a shear stress, mostly of 1 to 2 GPa, and aged them: it put a vacancy (neutral, and +2) or a proton at each O, or a hydride beside each metal atom, relaxed, undid that and relaxed again, and kept forms that were over 0.04 eV lower with no O–O or metal–metal bond. A wider search can still find lower ones. A sputtered or ALD film isn't made so, and its structure may differ.", "known_errors": "The following tests are of the same methods in amorphous In–Ga–Zn oxides, and not in this film. In six cells of different compositions, r²SCAN's search for the proton went on with more starts at every O and about 70% more hops, which lowered the lowest site in one, by 0.06 eV. An anneal by a learned potential, of 32 ps at up to 900 K, then led to a deeper site in two, by 0.12 and 0.18 eV (9 and 15% of the long-range barrier), or in all six, by up to 0.5, if changes that span the cell count. None of those cells was of lowered density. Some of a site's depth in a hybrid may be a gain of the film's that r²SCAN lacks. The remaining tests were of defects at single sites in such films. Forms in five compositions were relaxed again in cells eight times as large, in r²SCAN at the lower cutoff and with no new search. Some bare vacancies then gave their electrons to the band, and fell by 0.4 to 1.5 eV (30% of r²SCAN's gap or more), so the small cell can hold forms that a film wouldn't. They were all three neutral ones whose filled level lay within 0.3 eV of the conduction edge, three of 13 from there to 0.7, and seven of nine at +1 within 0.6, but none of 13 deeper forms. With electrons kept at the defect, 39 levels moved by 0.05 eV (root mean square; 4% of that gap), and 81 formation energies by 0.06, but 20 others, in which more than five atoms move over 0.5 Å, by 0.18 (15%). At the same structures, 16 r²SCAN levels differed in VASP by 0.04 eV, and 40 formation energies by 0.07 (root mean squares; 3 and 5% of the gap). From each method's conduction edge, 29 levels lay on average 0.57 eV higher in r²SCAN than in the RPA with G₀W₀'s edge, and 0.40 higher in HSE06 (19 and 14% of G₀W₀'s gap). DD-PBE0's and HISS's differed from the RPA's by 2 and 5% of it (root mean squares), though their gaps are 17% wider. Those tests were made before the hydroxyl was searched at −1. With about twice the starts its energy stayed within 0.05 eV at 17 of 24 sites, fell at six, by up to 0.3 eV (about 25% of r²SCAN's gap), and rose at one, by 0.4. A site then also starts from the whole cell's other minima, which lowered about one in eight, by a median of 0.3 eV and up to 1.2. Others may be missed by as much. In cells eight times as large, 20 forms with two electrons trapped beside one H were relaxed again too. Five of the nine whose filled level lay over r²SCAN's conduction edge or within 0.3 eV of it gave them to the band, but none of 11 deeper ones. With their electrons kept, their levels moved by 0.05 eV (root mean square; 3% of r²SCAN's gap). With the hydroxyl, 13 r²SCAN levels differed in VASP by 0.02 eV (2% of the gap), and 11 lay on average 0.57 eV over the RPA's, HSE06's 0.36 over, DD-PBE0's 0.04 under and HISS's 0.06 over (19, 12, 1 and 2% of G₀W₀'s gap). The correction for images puts its whole charge at the H, which by a model of two point charges lowers its level by about 0.02 eV.", "lab_check": "Nothing that this method gives for defects in this film has been checked against measurements. Against six measured amorphous oxides with Sn or Mg, HSE06's gaps were on average 31% too narrow, and HISS's and DD-PBE0's 12 and 15% off (root mean squares). What follows is of the same method in oxides of In, Ga and Zn alone. We found no measured thermodynamic level or formation energy of this defect in an amorphous film, so those and their trends with composition are unchecked. r²SCAN and HSE06 make H a shallow donor in crystalline ZnO, In₂O₃ and β-Ga₂O₃, as H or muonium is observed to be, while DD-PBE0 and HISS put its (+1/−1) level 0.3 eV under β-Ga₂O₃'s conduction edge. In dense amorphous InGaZnO₄ each method makes the lowest H⁺ stabler than the lowest H⁻ up to the conduction edge, in all eight cells, and in HSE06 no neutral atom was stable at any of 58 sites, as measured carriers and muons imply. A hydroxyl beside two trapped electrons, which was searched after that check, is stabler than the cell's lowest H⁺ at the edge in one of them in DD-PBE0 and HISS, and in none in r²SCAN or HSE06. With no bar set, H⁻'s filled level there (at the 50 or so sites where it stood out from the valence band) was on average 27% shallower in HSE06 than a measured state that grows with H but may be OH's, and 3 to 6% deeper in HISS and DD-PBE0. Five of hydrogen's harmonic wavenumbers in crystalline ZnO and In₂O₃ were 5.3% from measured ones in r²SCAN (root mean square, with the stretches' anharmonicity taken out), which just misses our bar of 5%. HSE06's gap of amorphous InGaZnO₄ is 21% under measured ones, and DD-PBE0's and HISS's are 8 to 9% over.", "cell": {"name": "cell 1", "atoms": "In40 Sn10 Zn10 O90", "side_Å": 12.52, "film's_density_g/cm³": 6.72, "defects_per_cm³": "5e+20"}, "table_in_r²SCAN": {"columns": "the O and its metals; and at its lowest minimum, H's distances to that O and to the next in Å, the furthest move of an atom of the film in Å, and the energy. Energies are in eV, over the table's lowest.", "rows": ["60 In2Sn 1.008 1.64 0.7 0.76", "61 In3 0.974 2.22 0.5 0.23", "62 In2Sn 1.017 1.53 1.2 0.00", "63 In4 0.982 1.97 0.4 1.39", "64 InSn2 0.973 2.38 0.2 0.61", "65 In3Sn 0.974 2.21 0.3 0.82", "66 In4 0.969 2.43 1.7 0.47", "67 InSnZn 0.978 2.29 1.0 0.53", "68 In2Sn 0.971 2.25 0.2 0.72", "69 In4 1.018 1.55 0.6 0.55", "70 In4 1.008 1.62 1.1 0.77", "71 In2Sn 0.993 1.81 0.3 0.83", "73 In2SnZn 0.989 1.84 0.4 0.93", "74 In4 0.983 1.77 0.5 0.20", "75 In2SnZn 0.972 2.46 1.0 0.69", "77 In2Sn2 1.009 1.67 0.6 1.74", "78 In2Zn 0.969 2.43 0.3 0.21", "79 In3Zn 1.013 1.66 0.7 1.34", "80 In4 0.983 2.10 0.6 0.70", "81 InSn2Zn 1.028 1.56 1.2 0.88", "82 In2Sn 1.064 1.47 0.3 0.86", "83 In3Sn 0.989 1.89 0.3 0.54", "84 In4 0.988 1.81 0.7 1.07", "85 In3Zn 0.985 1.83 0.6 1.07", "87 InZn2 0.979 2.15 0.2 0.56", "88 In2Zn2 1.053 1.40 1.1 0.57", "89 In3 0.971 2.44 0.6 0.64", "90 In2Sn 0.967 2.48 1.3 0.61", "91 In2Sn2 0.995 1.81 0.5 1.46", "92 In2Zn2 0.976 2.03 1.0 0.64", "93 In2Sn 0.978 2.08 0.4 0.27", "94 In4 1.005 1.66 1.4 0.93", "95 In2Sn2 1.019 1.60 0.3 1.54", "96 In3 0.970 2.39 0.3 0.59", "97 In2Sn 0.996 1.91 0.6 0.82", "98 In3Sn 0.992 1.78 0.3 1.07", "99 In3 0.972 2.17 0.6 0.50", "100 In2SnZn 1.001 1.68 0.5 1.15", "101 In3Zn 0.985 1.79 0.4 0.80", "102 In2Sn 1.022 1.55 0.2 0.37", "103 In3 0.974 2.14 1.3 0.25", "104 In3Zn 0.969 2.36 0.9 0.95", "105 In4 0.971 2.29 0.3 1.09", "106 In4 1.002 1.60 0.9 0.49", "107 In3Zn 1.030 1.51 1.0 0.97", "108 In4 0.998 1.77 0.8 1.06", "109 InSn2 0.979 2.12 1.2 0.85", "110 In3 0.992 2.00 0.7 0.75", "111 In2SnZn 0.972 2.32 0.3 1.58", "112 InSn2Zn 1.006 1.70 1.0 1.20", "113 In3 0.992 1.85 0.2 0.50", "114 In3Sn 0.981 1.90 0.3 1.19", "115 In2SnZn 1.030 1.51 1.1 1.07", "116 In3Sn 0.999 1.79 1.2 0.90", "117 In2SnZn 0.994 1.76 1.2 0.85", "118 In4 1.015 1.68 0.8 0.94", "119 In3Zn 0.979 2.25 1.1 1.03", "120 In2SnZn 0.973 2.44 0.8 0.92", "121 In2Zn2 0.973 1.97 1.2 0.04", "122 InZn2 0.967 2.10 0.7 0.34", "123 In3 1.017 1.70 0.8 0.54", "124 InSnZn 1.026 1.54 0.9 0.86", "125 In3Sn 0.974 2.06 1.2 0.86", "126 In4 1.035 1.49 0.5 0.91", "127 InSnZn 0.992 1.84 0.3 0.41", "128 In2Sn 1.019 1.56 0.3 0.35", "129 In3Sn 0.972 2.07 0.3 0.66", "130 In2Sn2 0.983 1.77 1.2 0.93", "131 In2Zn2 0.987 1.72 0.9 0.14", "132 In4 1.006 1.65 0.6 1.48", "133 In3Zn 1.022 1.58 0.4 1.01", "134 In3Zn 0.979 1.93 1.7 0.17", "136 In2Sn 0.983 2.05 0.4 0.62", "137 In2Sn 1.016 1.67 0.6 0.42", "138 In2SnZn 1.011 1.62 1.3 0.83", "139 In4 0.978 1.91 0.8 0.62", "140 In3 0.974 2.24 0.5 0.63", "141 In2Sn 0.972 2.38 0.2 0.85", "142 In2Zn 0.972 2.31 0.3 0.11", "143 InSn2 1.005 1.63 0.3 0.88", "144 In2Zn2 0.977 2.14 0.7 1.11", "145 In3Zn 1.005 1.62 0.7 0.53", "146 In3Zn 1.020 1.58 0.5 1.69", "147 In2SnZn 0.982 2.00 0.8 0.94", "148 In2Sn 1.009 1.55 0.6 0.82", "149 In2Sn 0.987 1.77 0.5 0.54"], "mean_eV": 0.77, "standard_deviation_eV": 0.37, "mean_by_metals_eV": {"In2Zn2": "0.50 at 5 sites", "In3": "0.51 at 9 sites", "In2Sn": "0.59 at 15 sites", "InSnZn": "0.60 at 3 sites", "InSn2": "0.78 at 3 sites", "In4": "0.84 at 15 sites", "In3Sn": "0.86 at 7 sites", "In3Zn": "0.96 at 10 sites", "In2SnZn": "0.99 at 9 sites", "In2Sn2": "1.42 at 4 sites"}}, "O_on_which_no_minimum_was_kept": {"InSnZn": 2, "In2SnZn": 1, "InSn2": 1}, "cell's_gap_eV": {"r²SCAN": 0.85, "HSE06": 1.87, "DD-PBE0": 2.54, "HISS": 2.76, "HSE06, relaxed": 1.97}, "lowest_at_charge_+1": [{"site": "O 62 (In2Sn)", "its_metals_in_the_perfect_film_(and_how_many_O_each_has)": "Sn at 2.02 Å (5 O), In at 2.05 Å (5 O), In at 2.21 Å (6 O)", "hydrogen_is": "a hydroxyl", "hydrogen": [{"nearest_O_Å": 1.017, "next_O_Å": 1.53, "between_those_O_Å": 2.55, "nearest_O's_metals": "Sn at 2.04 Å (6 O), In at 2.12 Å (5 O)", "Bader_charge_e": 0.64}], "H's_wavenumbers_cm⁻¹": [2668, 1302, 941], "film's_change": {"furthest_move": "O by 1.23 Å", "move_over_0.5_Å": "2 O", "bonds_broken": "2 In–O"}, "atoms_within_3.5_Å_xyz": "H 0.00 0.00 0.00; O -0.64 -0.15 0.78; O 0.87 0.21 -1.25; O -0.55 -2.38 -0.88; In -0.61 -2.22 1.21; Zn 0.75 2.12 -1.43; Sn -1.24 1.47 1.86; O 0.41 2.63 0.43; In -0.12 -1.04 -2.50; O 1.13 -1.55 2.36; O 2.97 0.45 0.61; O -2.71 1.63 0.41; In 1.93 1.86 1.80; O -2.12 -0.05 -2.48; In 2.96 -0.06 -1.50; O 0.39 1.37 3.06", "formation_energy_eV": {"r²SCAN": -1.54, "HSE06": -1.43, "DD-PBE0": -1.14, "HISS": -1.08, "HSE06, relaxed": -1.4}}, {"site": "O 121 (In2Zn2)", "its_metals_in_the_perfect_film_(and_how_many_O_each_has)": "Zn at 2.02 Å (4 O), In at 2.10 Å (6 O), Zn at 2.18 Å (5 O), In at 2.38 Å (6 O)", "hydrogen_is": "a hydroxyl", "hydrogen": [{"nearest_O_Å": 0.973, "next_O_Å": 1.97, "between_those_O_Å": 2.68, "nearest_O's_metals": "Zn at 2.14 Å (4 O), In at 2.23 Å (7 O), In at 2.27 Å (6 O)", "Bader_charge_e": 0.58}], "H's_wavenumbers_cm⁻¹": [3576, 929, 867], "film's_change": {"furthest_move": "O by 1.19 Å", "move_over_0.5_Å": "4 O and 2 Zn", "bonds_broken": "1 In–O and 2 Zn–O", "bonds_made": "2 In–O and 2 Zn–O"}, "atoms_within_3.5_Å_xyz": "H 0.00 0.00 0.00; O -0.14 0.00 -0.96; O -0.69 1.28 1.33; O 1.92 -0.38 0.90; Zn 1.95 -0.43 -1.07; Zn -1.76 -0.23 1.61; In -1.43 1.81 -0.90; O -1.89 -1.85 0.29; In -0.51 -2.17 -1.52; In 1.18 1.02 2.23; O -0.53 -1.44 2.58; O 1.61 -2.34 -1.04; In 1.99 -2.44 1.18; O 2.55 1.11 -1.99", "formation_energy_eV": {"r²SCAN": -1.5, "HSE06": -1.4, "DD-PBE0": -1.11, "HISS": -1.09, "HSE06, relaxed": -1.34}}], "lowest_H⁻_at_charge_−1,_from_151_starts": [{"hydrogen_is": "H on metal", "hydrogen": [{"nearest_O_Å": 2.661, "its_metals": "In at 1.85 Å (4 O), In at 2.27 Å (5 O)", "Bader_charge_e": -0.45}], "H's_wavenumbers_cm⁻¹": [1411, 761, 639], "film's_change": {"furthest_move": "O by 1.08 Å", "move_over_0.5_Å": "4 O and 1 Zn", "bonds_broken": "1 In–O and 2 Zn–O", "bonds_made": "1 In–O and 2 Zn–O"}, "atoms_within_3.5_Å_xyz": "H 0.00 0.00 0.00; In -1.01 -0.66 1.40; In 1.58 -1.60 0.30; O -0.23 1.21 2.36; O -1.65 -0.16 -2.12; O -0.21 -2.57 1.00; O 1.25 -1.85 -1.72; O 1.58 -0.68 2.26; Zn 0.09 -0.61 -2.78; In 2.05 1.40 1.54; In -2.67 1.07 -0.57; O -2.80 -0.88 0.32; O 2.99 -0.07 -0.04; O 1.66 2.48 -0.29; O 1.09 0.97 -2.81; Zn 0.36 2.56 -1.86; O -1.62 2.69 -1.35", "formation_energy_eV": {"r²SCAN": 1.11, "HSE06": 0.97, "DD-PBE0": 0.66, "HISS": 0.53, "HSE06, relaxed": 0.94}}, {"hydrogen_is": "H on metal", "hydrogen": [{"nearest_O_Å": 2.496, "its_metals": "In at 1.87 Å (4 O), In at 2.00 Å (5 O)", "Bader_charge_e": -0.42}], "H's_wavenumbers_cm⁻¹": [1356, 1004, 649], "film's_change": {"furthest_move": "O by 0.27 Å"}, "atoms_within_3.5_Å_xyz": "H 0.00 0.00 0.00; In -0.47 -1.16 1.39; In -1.82 0.51 -0.64; O 0.31 0.63 2.40; O 1.60 0.41 -2.01; O -0.98 -0.77 -2.31; O -2.22 -1.47 0.25; O -1.02 2.24 -1.51; O 0.38 -2.93 0.72; Zn 0.95 2.16 -1.99; In 2.27 -2.18 0.22; O -2.52 1.60 1.04; Zn 0.86 -1.04 -3.00; O 2.18 -1.20 2.16; In 2.88 0.83 1.46", "formation_energy_eV": {"r²SCAN": 1.23, "HSE06": 1.1, "DD-PBE0": 0.8, "HISS": 0.65, "HSE06, relaxed": 1.05}}], "level_(+1/−1)_with_H⁻_alone_at_−1,_from_the_conduction_edge_eV": {"r²SCAN": 1.33, "HSE06": 1.2, "DD-PBE0": 0.9, "HISS": 0.81, "HSE06, relaxed": 1.17}, "methods_agree_on_its_sign": true, "lowest_hydroxyls_beside_two_trapped_electrons_at_charge_−1,_from_376_starts": [{"hydrogen_is": "a hydroxyl", "hydrogen": [{"nearest_O_Å": 0.978, "next_O_Å": 2.08, "between_those_O_Å": 3.01, "nearest_O's_metals": "In at 2.19 Å (6 O), In at 2.28 Å (6 O), In at 2.49 Å (6 O)", "Bader_charge_e": 0.6}], "trapped_electrons": {"of_the_highest_filled_level": "In with 3 O has 25% (and gains 0.83 e), In with 4 O has 7% (and gains 0.15 e)", "closest_of_those_metals": "In–In at 2.86 Å, against 3.20 in the perfect film"}, "H's_wavenumbers_cm⁻¹": [3499, 991, 712], "film's_change": {"furthest_move": "In by 2.06 Å", "move_over_0.5_Å": "1 In and 2 Zn", "bonds_broken": "4 In–O and 1 Zn–O", "bonds_made": "1 In–O and 3 Zn–O"}, "atoms_within_3.5_Å_xyz": "H 0.00 0.00 0.00; O -0.08 0.84 0.50; O 0.20 -2.04 -0.34; O -2.45 -0.23 0.27; In -1.98 1.74 -0.37; In -1.61 -0.08 2.23; In 1.90 -1.86 0.78; In 1.42 1.46 1.98; In 2.53 -0.17 -1.45; O -0.94 -0.70 -2.76; O 1.42 1.43 -2.25; O 0.28 0.05 3.17; O 2.80 -0.12 1.76; In -1.47 -3.12 0.24; O -1.36 -2.31 2.23", "formation_energy_eV": {"r²SCAN": 0.43, "HSE06": 0.25, "DD-PBE0": -0.04, "HISS": 0.0, "HSE06, relaxed": 0.21}, "notes": ["Here, in r²SCAN, the highest filled level lies over the conduction edge or within 0.3 eV of it, so in a larger cell the band may take its electrons.", "The film doesn't go back once this form is undone, but in r²SCAN stays 0.81 eV over where it began, which could hide a gain of its own."]}, {"hydrogen_is": "a hydroxyl", "hydrogen": [{"nearest_O_Å": 0.992, "next_O_Å": 1.74, "between_those_O_Å": 2.72, "nearest_O's_metals": "Zn at 2.13 Å (3 O), In at 2.17 Å (5 O), In at 2.30 Å (5 O)", "Bader_charge_e": 0.6}], "trapped_electrons": {"of_the_highest_filled_level": "Zn with 3 O has 19% (and gains 0.42 e), In with 5 O has 18% (and gains 0.57 e)", "closest_of_those_metals": "Zn–In at 2.72 Å, against 3.63 in the perfect film"}, "H's_wavenumbers_cm⁻¹": [3151, 1126, 920], "film's_change": {"furthest_move": "O by 2.30 Å", "move_over_0.5_Å": "5 O, 3 Zn and 1 In", "bonds_broken": "3 In–O and 4 Zn–O", "bonds_made": "3 In–O and 3 Zn–O"}, "atoms_within_3.5_Å_xyz": "H 0.00 0.00 0.00; O -0.62 -0.77 -0.11; O 1.27 1.19 -0.03; Zn 0.24 1.48 -1.79; O -0.40 -0.02 2.59; In 1.96 0.18 1.76; Zn -0.49 -1.64 -2.04; O -1.77 1.58 -1.31; O 0.76 -0.30 -2.61; In -1.24 -1.82 1.68; In -2.77 -0.01 -0.42; O 2.81 -1.26 0.10; In 1.47 -2.87 0.47; O 1.40 -1.89 2.38; In 2.71 -0.66 -1.95; O 0.99 -2.93 -1.52; In 1.16 3.14 0.81", "formation_energy_eV": {"r²SCAN": 0.45, "HSE06": 0.31, "DD-PBE0": 0.02, "HISS": 0.13, "HSE06, relaxed": 0.25}, "notes": ["Here, in r²SCAN and HSE06, the highest filled level lies over the conduction edge or within 0.3 eV of it, so in a larger cell the band may take its electrons.", "The film doesn't go back once this form is undone, but in r²SCAN stays 0.38 eV over where it began, which could hide a gain of its own."]}], "that_level_with_the_lower_of_H⁻_and_a_hydroxyl_beside_two_trapped_electrons_eV": {"r²SCAN": 0.99, "HSE06": 0.84, "DD-PBE0": 0.55, "HISS": 0.54, "HSE06, relaxed": 0.8}, "methods_agree_on_that_one's_sign": true, "note_on_it": "In r²SCAN it rests on a shallow trap, whose electrons the band may take in a larger cell.", "notes": ["The defect was undone at 34 minima of charge +1, and the film gained under 0.05 eV at each."], "run_times": ["rough r²SCAN relaxations of a search, in our DFT code, 173 runs (150 to 151 atoms): 62 to 2,299 s each on 4 vCPUs (AMD EPYC, Intel Xeon).", "r²SCAN single points at the search's sites, with the search for lower states, in our DFT code, 4 runs (151 atoms): 51 to 191 s each on one H100.", "r²SCAN relaxation and single point, in our DFT code, 14 runs (150 to 151 atoms): 163 to 571 s each on 8 vCPUs (AMD EPYC, Intel Xeon).", "single points in HSE06, DD-PBE0, HISS, with the search for lower states, in our DFT code, 18 runs (150 to 151 atoms): 36 to 58 s each on one H100.", "HSE06 relaxation and single point, in our DFT code, 11 runs (150 to 151 atoms): 20 to 58 s each on one H100.", "single points in r²SCAN, HSE06, DD-PBE0, HISS, with the search for lower states, in our DFT code (150 atoms): 110 s on one H100.", "single points in HSE06, with the search for lower states, in our DFT code (150 atoms): 36 s on one H100.", "HSE06 relaxation and single point, in our DFT code (151 atoms): 937 s on 16 vCPUs (Intel Xeon).", "the whole cell's rough r²SCAN force constants, by finite differences, in our DFT code, 13 runs (151 atoms): 117 to 195 s each on one H100.", "r²SCAN saddle search and single point, in our DFT code, 6 runs (151 atoms): 197 to 312 s each on 8 vCPUs (AMD EPYC, Intel Xeon).", "HSE06 saddle search and single point, in our DFT code, 6 runs (151 atoms): 29 to 63 s each on one H100.", "the molecule H₂ in each method, in our DFT code (2 atoms): 56 s on one H200.", "r²SCAN force constants by finite differences, in our DFT code, 11 runs (151 atoms): 161 to 1,302 s each on 8 vCPUs (AMD EPYC, Intel Xeon)."]}